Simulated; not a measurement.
{"formula": "BaSrGa2Si2", "space_group": "P6_3/mmc", "property": "optical response and colour of a metal", "method": {"name": "r²SCAN", "program": "dft", "known_error": "In our tests on 21 metals, its reflectance near 633 nm missed the measured one by 4 percentage points in the median, but by 19 to 28 in copper, TiN and AuAl₂, and in an earlier test by 38 in VN."}, "notes": ["The spectrum is that of independent particles, without local fields or spin–orbit coupling. The free electrons' damping isn't calculated, but taken as 0.1 eV. The transitions between bands are smeared by 0.1 eV, and their lifetimes, which would smooth peaks and dips, are left out.", "A reflectance is a flat surface's at normal incidence, and the colour is that of its mirror reflection in daylight. They and ε are means over polarisations. The film is free-standing and has that mean ε, and the sunlight is AM1.5G. The sphere is far smaller than the wavelength, and a value for a range is a mean over photon energy. The dip is the lowest clear local minimum from 390 to 750 nm, and its place is only rough.", "The lowest plasmon is taken as the first energy at which ε₁ rises through zero with an ε₂ under 2, or under 5 if that zero is sharp. The strongest peak of energy loss can lie far higher. Over 8 eV ε₁ often grazes zero, so the plasmon can be many eV wide, and another zero could have counted. Its energy hasn't been tested against measurement."], "structure": {"cell": {"a": 4.202, "c": 19.836}, "sites": [["Ba", "2a", 0, 0, 0], ["Sr", "2b", 0, 0, 0.25], ["Ga", "4f", "1/3", "2/3", 0.1325], ["Si", "4f", "1/3", "2/3", 0.6287]], "relaxed_in": "r²SCAN", "starting_structure": "a calculated one from the Open Quantum Materials Database"}, "values": {"unscreened_plasma_energy_of_free_electrons_eV": 3.61, "least_unscreened_plasma_energy_over_polarisations_eV": 2.51, "polarisation_of_plasmon_and_onset": "across c", "lowest_plasmon_eV": 12.02, "interband_onset_eV": null, "reflectance_percent": {"450 nm": 40, "550 nm": 41, "633 nm": 33, "650 nm": 33}, "permittivity_at_633_nm": {"ε1": 10, "ε2": 8.4}, "dip_in_reflectance": {"wavelength_nm": 660, "reflectance_percent": 33}, "interband_ε2": {"0.5 eV": 4.5, "0.75 eV": 5.3, "1 eV": 16, "1.25 eV": 8.8, "1.5 eV": 5.2, "2 eV": 8.7, "3 eV": 11, "5 eV": 6.7}, "colour_CIELAB": {"L*": 69, "a*": -6, "b*": -1, "C*": 6}, "sunlight_absorbed_by_an_opaque_piece_percent": 58, "daylight_through_a_10_nm_film_percent": 32, "width_of_hyperbolic_range_eV": 0.13, "absorption_of_a_small_sphere_in_water_um2_per_um3": {"400 to 700 nm": 12, "700 to 1350 nm": 9.5}, "mean_interband_ε2_from_800_to_2500_nm": 8.5}, "ground_state": {"method": "r²SCAN", "program": "dft", "energy_above_hull_meV_per_atom": 1, "magnetic_order": "none"}, "notes_on_the_results": {"notes": ["The free electrons' plasma energy is 3.61 eV (4.0 across c and 2.5 along c). The plasmon is given for light polarised across c, where the crystal conducts best. That polarisation's ε₁ first rises through zero at 1.14 eV, but with an ε₂ of 7.5 that is too damped to count as a plasmon. The lowest zero that is sharp, or has little loss, is the plasmon at 12.02 eV.", "Up to 8 eV, the mean ε₂ of the transitions between bands has local peaks of 16 at 1.0 eV, 16 at 2.5 eV and 15 at 3.5 eV. For light polarised across c, the ε₂ of the transitions between bands is already over 1 at 0.3 eV, the lowest energy that is looked at, so no onset is given. A clear window, in which it stays under 1 just above the plasmon, is looked for only where the plasmon lies under 5 eV.", "At 633 nm, by axis, ε is 14 + 11i across c and 4.1 + 3.8i along c. Depending on the polarisation, it reflects 40% across c and 20% along c, a contrast of 20 points.", "Between 0.5 and 5 eV, a small sphere of it in water absorbs with its most prominent peak at 1.12 eV, where its cross-section for each volume is 11 μm² per μm³ and ε is −0.52 + 7.8i for the polarisation that absorbs most. By 5 eV that cross-section has risen further, to 74. The sphere's plasmon needs ε₁ near −3.5 and a small ε₂.", "From 0.64 eV to 0.77 eV the crystal is hyperbolic: ε₁ is negative for one polarisation and positive for another, and in both larger in size than ε₂. The loss matters least at 0.71 eV, where ε is −15 + 7.8i across c and 13 + 6.8i along c. Its lower end is set by the positive ε₁, and just beyond it ε is 5.1 + 5.1i along c. Its upper end is set by the negative ε₁, and just beyond it ε is −7.4 + 8.2i across c."]}, "run_times": {"this_property": ["r²SCAN single point with independent-particle optics (12 atoms, 300 k-points, 160 bands, k·p interpolation between the k-points): 96 s on 4 vCPUs (AMD EPYC)."]}}